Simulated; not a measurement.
{"formula": "Gd3SbO7", "space_group": "Cmcm", "property": "Mössbauer parameters", "of": {"nucleus": "155Gd"}, "method": {"name": "r²SCAN", "program": "dft", "known_error": "In our tests its isomer shifts missed 17 measured ones by 0.02 mm/s on average, of a range of 0.7."}, "notes": ["The parameters are for atoms at rest. Velocities are for the γ ray of 86.5 keV. The coupling is eQVzz, for the ground level's tabulated quadrupole moment Q of +1270 mb (Stone, IAEA, INDC(NDS)-0833, 2021). A site's number counts its element's sites in the structure's order.", "The isomer shift is against a source in SmPd₃, from the density at the nucleus by a straight line that is fitted to the measured shifts of 17 sites. Thirteen of those sites are in closely related silicides, and none is in an oxide. In our tests on three metals, Vzz was 0.4 to 1.6 times the measured one.", "Spin–orbit coupling is left out, which can move the gradients at and beside Gd and Sb. In our tests it moved some heavy elements' by next to nothing, and Bi's in Bi₂Se₃ by over half.", "The gradients are those of the magnetic state, whose order, uneven filling of the orbitals or slight distortion can give a site a gradient or an asymmetry that the structure's symmetry forbids.", "Where the asymmetry is near 1, the signs and Vzz's axis say little.", "The remaining notes are on the crystal's structure and ground state.", "The gap in r²SCAN is typically 20 to 30% too narrow, by our tests.", "r²SCAN can choose the wrong magnetic order, or give one to a crystal that really has none."], "caution": "The crystal's structure or ground state is in some doubt; see the notes after the results.", "structure": {"cell": {"a": 7.505, "b": 10.64, "c": 7.556}, "sites": [["Gd", "4a", 0, 0, 0], ["Gd", "8g", 0.2343, 0.2659, 0.25], ["Sb", "4b", 0, 0.5, 0], ["O", "4c", 0, 0.1364, 0.25], ["O", "4c", 0, 0.4351, 0.25], ["O", "4c", 0, 0.8706, 0.25], ["O", "16h", 0.1939, 0.3765, 0.5296]], "relaxed_in": "r²SCAN", "starting_structure": "a calculated one from the Materials Project"}, "values": {"sites": {"Gd1": {"isomer_shift_mm_per_s": 0.62, "quadrupole_coupling_mm_per_s": -10.05, "Vzz_1e21_V_per_m2": -22.8, "asymmetry": 0.86, "Vzz_axis": "along c"}, "Gd2": {"isomer_shift_mm_per_s": 0.5, "quadrupole_coupling_mm_per_s": -7.2, "Vzz_1e21_V_per_m2": -16.3, "asymmetry": 0.78, "Vzz_axis": "towards a neighbouring O"}}, "mean_isomer_shift_mm_per_s": 0.54}, "ground_state": {"method": "r²SCAN", "program": "dft", "energy_above_hull_meV_per_atom": 0, "magnetic_order": "antiferromagnetic", "kind_of_order_is_decided_in_this_method": false}, "notes_on_the_results": {"notes": ["No hyperfine field is given, since in our tests at Eu and Gd its contact part was 3 to 8 times the whole measured field.", "The remaining notes are on the crystal's structure and ground state.", "The magnetic order is undecided, since the lowest states are too close to rank with confidence."]}, "run_times": {"this_property": ["r²SCAN single point with electric field gradients (22 atoms, 128 k-points, spin-polarised): 95 s on 16 vCPUs (AMD EPYC)."]}}